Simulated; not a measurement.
{"formula": "Sc8C3O", "space_group": "R-3m", "property": "orbital make-up of the electronic states", "method": {"name": "r²SCAN, with Löwdin's projections of the states", "program": "our DFT code", "known_error": "In our tests on 61 crystals, our DFT code and VASP agreed within 0.05 eV on a centre and 1 point on a share nine times in ten, but another choice of orbitals often changes a share by 10 to 60% of itself, and typically moves a centre by 0.1 eV, or by 0.3 for an early metal's d and 0.7 for a metal's p."}, "notes": ["Our DFT code projects the states on free atoms' orbitals, made orthogonal by Löwdin's method, and our own script averages over energy, so counts and shares are approximate.", "A shell's centre is the mean energy of the middle 80% of its filled states, over all its element's atoms, and its marks are the means around their 10% and 90% points. Its count includes its share of the bonds, so a formally empty shell has one too.", "What a shell has below the lowest energy that is counted, as in the 2s bands of N, O and F, is left out, so its count can be short.", "Energies are from the Fermi level, and states are counted down to −12 eV. A shell may have gaps between its marks, so its centre is a mean and needn't be a level. Weight in a distant band can pull a mark far out, and the centre too.", "Densities of states are of both spins, and are converged to about 5%, except beside narrow peaks and in dips. Those at the Fermi level are averaged over about 0.1 eV, so beside a steep edge they take in its tail.", "The rest of the states lies in shells that aren't named, such as most elements' outer s, or in no orbital, as between the atoms. Most metals' empty p shells aren't projected on, so their neighbours' counts and shares take in part of that weight.", "The d shell of Sc is wide enough to take in part of the neighbours' states, so its weight in the filled states and at the Fermi level can be too high."], "values": {"filled_shells": {"Sc 3d": {"electrons_per_atom": 1.7, "centre_eV": -1.94, "lower_mark_eV": -6.5, "upper_mark_eV": -0.3}, "C 2p": {"electrons_per_atom": 3.5, "centre_eV": -2.61, "lower_mark_eV": -3.7, "upper_mark_eV": -1.5}, "O 2p": {"electrons_per_atom": 5.0, "centre_eV": -6.28, "lower_mark_eV": -6.4, "upper_mark_eV": -5.5}}, "states_at_the_fermi_level_per_eV_per_atom": 0.49, "mean_states_per_eV_per_atom_in_ranges_from_the_fermi_level": {"−1.5 to 0 eV": 0.53, "−0.3 to 0 eV": 0.43, "0 to 0.3 eV": 0.72, "0 to 1.5 eV": 0.73}, "shares_at_the_fermi_level_percent": {"Sc 3d": 91, "C 2p": 2, "the rest": 6}, "states_at_the_fermi_level_per_eV_per_atom_of_its_element": {"Sc 3d": 0.68, "C 2p": 0.038, "O 2p": 0.011}}, "structure": {"cell": {"a": 6.583, "c": 16.274}, "sites": [["Sc", "6c", 0, 0, 0.244], ["Sc", "18h", 0.1649, 0.8351, 0.0906], ["C", "9d", 0.5, 0, 0.5], ["O", "3b", 0, 0, 0.5]], "relaxed_in": "r²SCAN", "starting_structure": "a calculated one from the Alexandria database"}, "ground_state": {"method": "r²SCAN", "program": "our DFT code", "energy_above_hull_meV_per_atom": 8, "magnetic_order": "none"}, "notes_on_the_results": {"notes": ["Within 1.5 eV of the Fermi level the density of states, per eV and atom and averaged over about 0.1 eV, is highest (1.07) at +1.05 eV. It stays above half of that from +0.63 to +1.33 eV. Within 1.5 eV of the Fermi level it is lowest (0.31) at −1.45 eV."]}, "run_times": {"this_property": ["Our DFT code, r²SCAN single point with density of states (12 atoms, 7×7×7 k-mesh, 12×12×12 k-mesh for the density of states): 21 s on 16 vCPUs (AMD EPYC)."]}}